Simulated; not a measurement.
{"material": "Hf0.5Zr0.5O2 with Lu on 6.25% of the cation sites and compensating vacancies on 1.56% of the O sites, as a (001) film at 0% biaxial strain", "wanted": "its permittivity, stiffness and piezoelectric constants", "series": ["Hf0.5Zr0.5O2 with 2 X on cation sites and 1 anion vacancy, in a cell of 32 formula units, as a (001) film at 0% strain: the element X changes", "Fluorite oxides with 2 Lu on cation sites and 1 anion vacancy, in a cell of 32 formula units, as a (001) film at 0% strain: the host changes", "Hf0.5Zr0.5O2 with 2 Lu on cation sites and 1 anion vacancy, in a cell of 32 formula units, as a (001) film: the strain changes"], "method": "Plane-wave PAW DFT in our DFT code, at 0 K, in a neutral periodic cell of 32 formula units, Hf15Zr15Lu2O63, with a smooth cutoff centred at 570 eV (510 in HSE06). Structures were searched with the learned potential PET-MAD, and relaxed on the forces of r²SCAN+rVV10. The cations are in one fixed quasi-random arrangement. Vacancies and guest anions are on the lowest sites that a search of each stress-free phase found. The search for the tetragonal phase leans against forms in which Hf and Zr lose their eighth bond, so such a form can lie lower. The film is a bulk cell with no surfaces, whose plane is held at this strain from the same composition's stress-free polar phase (positive is tensile). It can stretch and shear out of that plane. The other phases are clamped to that plane, each in the lowest of the orientations that fit it best. One that wasn't found may last in an orientation that fits less well. Values in r²SCAN, PBEsol and LDA are each relaxed again in that functional, on its own lattice. Gaps are between the last filled and the first empty level on four k-points that include Γ, after a search for lower electronic states, and HSE06's are on the r²SCAN+rVV10 structures. Optical permittivities and Born charges are by perturbation theory, on k-points that our DFT code refines. The ions' harmonic response, the stiffness and the Berry phases are by finite differences on the k-point (¼, ¼, ¼).", "definitions": "Permittivities are relative and at fixed strain, stiffnesses are at fixed field, and piezoelectric constants are the proper ones. All are those of one domain, with no part from moving walls, hopping defects or a change of phase. Axes 1, 2 and 3 are x, y and z, which lie along or near each cell's a, b and c. In the polar phase a is the long axis, and c points along the polarisation as counted from the fluorite structure. The tetragonal phase has a cell like the fluorite's, and its fourfold axis is that of its largest shift, which is usually a. d33f is along the normal of the film, with the plane across it clamped. A mean is a third of the trace. Stiffnesses are the slopes of the stress in the strained state, and C13 is that of σ3. The effective polar frequency is that at which one vibration with all the Born charges' strength would give the ions' part of the permittivity. The shifts are means along axis 3, for a field or a strain along it, and linearity is tested only there. Coordinations are Hoppe's effective ones.", "known_errors": ["Mean errors of r²SCAN+rVV10 against measurements at room temperature, with marks that were set beforehand: monoclinic and polar fluorites' static permittivity, 17% on 4 values (mark 25%); bulk yttria-stabilised zirconia's static permittivity, 21% on 4 values (mark 20%) and 44% on 1 change with doping, which misses; doped tetragonal and cubic films' static permittivity, 41% on 6 values (mark 25%), which misses; yttria-stabilised zirconia's optical permittivity, 9% on 1 value (mark 10%).", "For HfO2 and its alloys alone, the sizes were off by these amounts: static permittivity −31 to +145% (8 values).", "For ZrO2 and its alloys alone, the sizes were off by these amounts: static permittivity −11 to +27% (6 values); optical permittivity +9% (1 value).", "Laboratories differ by up to about half on these permittivities. Stiffnesses, piezoelectric constants, strained films and uncompensated vacancies weren't checked against measurements.", "Against denser k-meshes, in one or two doped cells, the semilocal permittivities, stiffnesses and e33 moved by 0.2% at most, and the shears' e by under 2%, but the one k-point splits tetragonal HfO2's two equal principal values by up to 6%.", "In 16 polar cells VASP, along our DFT code's patterns of shifts, differed on average by 2.9% in the ions' part of ε33, 3.7% in e33 and 0.6% in C33.", "In 3 doped hafnias, the standard deviation between two or three quasi-random arrangements was 0 to 2% in the monoclinic phase's mean static permittivity, 1 to 5% in the polar one's, 18 to 39% in the tetragonal one's and 7 to 43% in e33.", "In 5 doped zirconias, the standard deviation between two or three quasi-random arrangements was 0 to 1% in the monoclinic phase's mean static permittivity, 1 to 10% in the polar one's, 2 to 7% in the tetragonal one's and 3 to 32% in e33."], "doubts": ["Some of these results are doubtful; see the notes after them."], "phases": {"polar orthorhombic (Pca2₁)": {"mean_static_permittivity": {"r²SCAN+rVV10": 22.5, "r²SCAN": 23.2, "PBEsol": 23.8, "LDA": 22.5}, "static_permittivity_normal_to_the_film": {"r²SCAN+rVV10": 24.1, "r²SCAN": 24.8, "PBEsol": 24.9, "LDA": 23.6}, "static_permittivity_11_22_33": {"r²SCAN+rVV10": [19.7, 23.8, 24.1], "r²SCAN": [20.2, 24.7, 24.8], "PBEsol": [20.9, 25.7, 24.9], "LDA": [19.8, 24.1, 23.6]}, "mean_optical_permittivity": {"r²SCAN+rVV10": 4.83, "r²SCAN": 4.8, "PBEsol": 5.25, "LDA": 5.25}, "e33_C_per_m2": {"r²SCAN+rVV10": -1.34, "r²SCAN": -1.18, "PBEsol": -1.26, "LDA": -1.44}, "e31_C_per_m2": {"r²SCAN+rVV10": -1.26, "r²SCAN": -1.5, "PBEsol": -1.22, "LDA": -0.9}, "e32_C_per_m2": {"r²SCAN+rVV10": -1.5, "r²SCAN": -1.48, "PBEsol": -1.42, "LDA": -1.39}, "e15_C_per_m2": {"r²SCAN+rVV10": -0.18, "r²SCAN": -0.23, "PBEsol": -0.18, "LDA": -0.11}, "e24_C_per_m2": {"r²SCAN+rVV10": 0.66, "r²SCAN": 0.65, "PBEsol": 0.7, "LDA": 0.72}, "d33f_pm_per_V": {"r²SCAN+rVV10": -3.5, "r²SCAN": -3.07, "PBEsol": -3.42, "LDA": -3.76}, "C11_C22_C33_GPa": {"r²SCAN+rVV10": [379, 390, 386], "r²SCAN": [359, 388, 388], "PBEsol": [364, 374, 371], "LDA": [399, 393, 385]}, "C23_C13_C12_GPa": {"r²SCAN+rVV10": [130, 118, 152], "r²SCAN": [129, 110, 142], "PBEsol": [127, 117, 148], "LDA": [136, 134, 167]}, "C44_C55_C66_GPa": {"r²SCAN+rVV10": [87, 84, 120], "r²SCAN": [85, 79, 116], "PBEsol": [81, 79, 114], "LDA": [85, 87, 123]}, "gap_eV": {"r²SCAN+rVV10": 3.79, "r²SCAN": 3.88, "PBEsol": 3.4, "LDA": 3.36, "HSE06": 4.93}, "lattice_constants_A": {"r²SCAN+rVV10": [5.255, 5.051, 5.086], "r²SCAN": [5.272, 5.062, 5.101], "PBEsol": [5.248, 5.045, 5.079], "LDA": [5.201, 5.007, 5.037]}, "what_explains_them_in_r²SCAN+rVV10": {"angles_deg": [89.7, 89.9, 90.0], "volume_per_cation_site_A3": 33.75, "density_g_per_cm3": 8.309, "by_element": {"Lu": {"coordination": 6.3, "bond_A": 2.217, "bader_charge_e": 2.21, "mean_born_charge_e": 3.86, "shift_against_O_pm_per_MV_per_cm": 0.93, "shift_against_O_pm_per_percent_of_strain": -1.46}, "Hf": {"coordination": 6.7, "bond_A": 2.131, "bader_charge_e": 2.73, "mean_born_charge_e": 5.21, "shift_against_O_pm_per_MV_per_cm": 0.77, "shift_against_O_pm_per_percent_of_strain": -1.0}, "Zr": {"coordination": 6.6, "bond_A": 2.142, "bader_charge_e": 2.69, "mean_born_charge_e": 5.3, "shift_against_O_pm_per_MV_per_cm": 0.82, "shift_against_O_pm_per_percent_of_strain": -1.01}, "O": {"coordination": 3.4, "bond_A": 2.139, "bader_charge_e": -1.36, "mean_born_charge_e": -2.62}}, "mean_stress_in_the_plane_GPa": 0.0, "anions'_mean_polar_shift_A": 0.273, "vacancies'_and_guest_anions'_sites": [{"what": "anion vacancy", "bonded_sites": ["Hf", "Lu", "Zr"], "nearest_dopant_A": 2.0}], "effective_polar_frequency_per_cm": 306, "ions'_part_of_the_permittivity_33": {"linear": 19.3, "between fields of ±1 MV/cm": 19.3}, "with_the_ions_clamped": {"e33_C_per_m2": 0.6, "C33_GPa": 432}, "ions'_part_of_e33_C_per_m2": {"linear": -1.94, "between strains of ±0.5%": -1.94}}}, "tetragonal (P4₂/nmc)": {"orientation": "It has its fourfold axis in the film's plane.", "mean_static_permittivity": {"r²SCAN+rVV10": 39.6, "r²SCAN": 48.3, "PBEsol": 39.2, "LDA": 45.3}, "static_permittivity_normal_to_the_film": {"r²SCAN+rVV10": 43.9, "r²SCAN": 61.0, "PBEsol": 42.3, "LDA": 57.7}, "static_permittivity's_principal_values": {"r²SCAN+rVV10": [20.3, 38.3, 60.0], "r²SCAN": [20.6, 39.0, 85.4], "PBEsol": [21.8, 39.2, 56.5], "LDA": [20.7, 54.5, 60.7]}, "mean_optical_permittivity": {"r²SCAN+rVV10": 4.83, "r²SCAN": 4.8, "PBEsol": 5.26, "LDA": 5.3}, "gap_eV": {"r²SCAN+rVV10": 4.57, "r²SCAN": 4.57, "PBEsol": 4.07, "LDA": 3.99, "HSE06": 5.76}, "lattice_constants_A": {"r²SCAN+rVV10": [5.255, 5.051, 5.088], "r²SCAN": [5.272, 5.062, 5.104], "PBEsol": [5.248, 5.045, 5.081], "LDA": [5.201, 5.007, 5.02]}, "share_of_Hf_and_Zr_with_eight_bonds_of_those_that_vacancies_allow": {"r²SCAN+rVV10": 0.42, "r²SCAN": 0.46, "PBEsol": 0.42, "LDA": 0.99}, "what_explains_them_in_r²SCAN+rVV10": {"angles_deg": [91.1, 88.9, 90.0], "volume_per_cation_site_A3": 33.75, "density_g_per_cm3": 8.309, "by_element": {"Lu": {"coordination": 7.3, "bond_A": 2.28, "bader_charge_e": 2.24, "mean_born_charge_e": 3.92, "shift_against_O_pm_per_MV_per_cm": 1.24}, "Hf": {"coordination": 6.4, "bond_A": 2.124, "bader_charge_e": 2.73, "mean_born_charge_e": 5.23, "shift_against_O_pm_per_MV_per_cm": 2.04}, "Zr": {"coordination": 6.6, "bond_A": 2.15, "bader_charge_e": 2.69, "mean_born_charge_e": 5.34, "shift_against_O_pm_per_MV_per_cm": 1.7}, "O": {"coordination": 3.3, "bond_A": 2.144, "bader_charge_e": -1.36, "mean_born_charge_e": -2.64}}, "mean_stress_in_the_plane_GPa": 1.2, "anions'_mean_tetragonal_shift_along_a_b_c_A": [0.27, 0.0, 0.04], "vacancies'_and_guest_anions'_sites": [{"what": "anion vacancy", "bonded_sites": ["Hf", "Hf", "Zr", "Zr"], "nearest_dopant_A": 4.1}], "effective_polar_frequency_per_cm": 218, "ions'_part_of_the_permittivity_33": {"linear": 39.0, "between fields of ±1 MV/cm": 43.5}}}, "monoclinic (P2₁/c)": {"orientation": "It has its long axis (when stress-free) along the film's normal and its twofold axis in the film's plane.", "mean_static_permittivity": {"r²SCAN+rVV10": 18.2, "r²SCAN": 18.6, "PBEsol": 19.1, "LDA": 18.0}, "static_permittivity_normal_to_the_film": {"r²SCAN+rVV10": 15.4, "r²SCAN": 15.8, "PBEsol": 16.1, "LDA": 15.2}, "static_permittivity's_principal_values": {"r²SCAN+rVV10": [15.2, 19.5, 19.8], "r²SCAN": [15.5, 20.1, 20.2], "PBEsol": [15.9, 20.5, 20.9], "LDA": [15.0, 19.2, 19.9]}, "mean_optical_permittivity": {"r²SCAN+rVV10": 4.69, "r²SCAN": 4.66, "PBEsol": 5.08, "LDA": 5.09}, "gap_eV": {"r²SCAN+rVV10": 3.87, "r²SCAN": 3.94, "PBEsol": 3.47, "LDA": 3.42, "HSE06": 5.02}, "lattice_constants_A": {"r²SCAN+rVV10": [5.255, 5.051, 5.28], "r²SCAN": [5.272, 5.062, 5.31], "PBEsol": [5.248, 5.045, 5.29], "LDA": [5.201, 5.007, 5.237]}, "what_explains_them_in_r²SCAN+rVV10": {"angles_deg": [98.5, 90.1, 90.0], "volume_per_cation_site_A3": 34.65, "density_g_per_cm3": 8.092, "by_element": {"Lu": {"coordination": 6.3, "bond_A": 2.2, "bader_charge_e": 2.2, "mean_born_charge_e": 3.78, "shift_against_O_pm_per_MV_per_cm": 0.43}, "Hf": {"coordination": 6.7, "bond_A": 2.125, "bader_charge_e": 2.72, "mean_born_charge_e": 5.14, "shift_against_O_pm_per_MV_per_cm": 0.44}, "Zr": {"coordination": 6.6, "bond_A": 2.137, "bader_charge_e": 2.68, "mean_born_charge_e": 5.23, "shift_against_O_pm_per_MV_per_cm": 0.44}, "O": {"coordination": 3.4, "bond_A": 2.135, "bader_charge_e": -1.35, "mean_born_charge_e": -2.59}}, "mean_stress_in_the_plane_GPa": -0.8, "vacancies'_and_guest_anions'_sites": [{"what": "anion vacancy", "bonded_sites": ["Hf", "Lu", "Zr"], "nearest_dopant_A": 2.0}], "effective_polar_frequency_per_cm": 346, "ions'_part_of_the_permittivity_33": {"linear": 10.9, "between fields of ±1 MV/cm": 11.0}}}}, "r²SCAN+rVV10_structure_of_the_polar_phase": {"cell_A": [[10.511, 0.0, 0.0], [0.0, 10.101, 0.0], [0.013, 0.057, 10.172]], "fractional_positions": {"Lu": "0.9867 0.9942 0.9980; 0.7697 0.4797 0.7409", "Hf": "0.9841 0.9901 0.5019; 0.0184 0.7594 0.2506; 0.9845 0.4910 0.4968; 0.0165 0.2574 0.7505; 0.7351 0.7581 0.4991; 0.7337 0.2560 0.4980; 0.4987 0.7639 0.7406; 0.5145 0.7588 0.2490; 0.4863 0.4908 0.0025; 0.4864 0.4886 0.5030; 0.5167 0.2583 0.7515; 0.2660 0.9908 0.2479; 0.2337 0.7583 0.0003; 0.2318 0.7582 0.4982; 0.2330 0.2610 0.0029", "Zr": "0.0157 0.7564 0.7511; 0.9845 0.4915 0.9997; 0.0174 0.2584 0.2491; 0.7657 0.9889 0.7478; 0.7680 0.9941 0.2549; 0.7412 0.7672 0.0178; 0.7656 0.4921 0.2514; 0.7357 0.2584 0.0019; 0.4842 0.9923 0.9967; 0.4840 0.9941 0.4972; 0.5148 0.2592 0.2499; 0.2596 0.9934 0.7499; 0.2671 0.4892 0.7505; 0.2671 0.4927 0.2513; 0.2334 0.2574 0.4998", "O": "0.8593 0.8504 0.8744; 0.8823 0.8516 0.6247; 0.8689 0.8543 0.3782; 0.8810 0.8526 0.1329; 0.9246 0.5958 0.8246; 0.8220 0.5907 0.5588; 0.9368 0.5888 0.3155; 0.8137 0.5890 0.0661; 0.8737 0.3449 0.8761; 0.8855 0.3500 0.6210; 0.8653 0.3556 0.3751; 0.8840 0.3595 0.1262; 0.9316 0.0866 0.8046; 0.8132 0.0843 0.5635; 0.9354 0.0901 0.3233; 0.8136 0.0938 0.0778; 0.6153 0.8598 0.8732; 0.6291 0.8898 0.6248; 0.6151 0.8908 0.3756; 0.6325 0.8995 0.1271; 0.5800 0.6479 0.5914; 0.6841 0.6625 0.3203; 0.5717 0.6577 0.0721; 0.6162 0.3942 0.8756; 0.6296 0.3833 0.6202; 0.6167 0.3952 0.3749; 0.6333 0.3937 0.1257; 0.6785 0.1513 0.8255; 0.5665 0.1557 0.5726; 0.6813 0.1601 0.3226; 0.5633 0.1605 0.0692; 0.3618 0.8556 0.8713; 0.3782 0.8566 0.6193; 0.3647 0.8543 0.3711; 0.3862 0.8553 0.1213; 0.4465 0.5921 0.8245; 0.3252 0.5955 0.5748; 0.4365 0.5925 0.3260; 0.3210 0.5924 0.0716; 0.3687 0.3554 0.8754; 0.3847 0.3550 0.6258; 0.3682 0.3576 0.3768; 0.3829 0.3560 0.1252; 0.4342 0.0856 0.8154; 0.3155 0.0899 0.5687; 0.4335 0.0891 0.3179; 0.3174 0.0889 0.0675; 0.1185 0.8875 0.8712; 0.1321 0.8929 0.6220; 0.1163 0.8950 0.3751; 0.1392 0.8892 0.1278; 0.1854 0.6545 0.8227; 0.0709 0.6558 0.5707; 0.1841 0.6596 0.3224; 0.0664 0.6612 0.0704; 0.1183 0.3940 0.8751; 0.1343 0.3941 0.6255; 0.1171 0.3940 0.3748; 0.1362 0.3998 0.1253; 0.1822 0.1598 0.8243; 0.0671 0.1579 0.5706; 0.1862 0.1593 0.3193; 0.0710 0.1689 0.0737"}}, "notes_on_the_results": {"doubts": ["In r²SCAN+rVV10, r²SCAN and PBEsol the tetragonal cell has distorted with the cell's own period, and only 42 to 46% of the Hf and Zr that could have eight bonds keep them. That can halve its permittivity. The other methods are in a less distorted form."]}, "run_times": ["one phase's search with PET-MAD, and its r²SCAN+rVV10 relaxations in our DFT code, 6 runs (95 atoms): 791 to 2,570 s each on 4 vCPUs (AMD EPYC).", "one phase's r²SCAN+rVV10 relaxations in our DFT code as a clamped film, with starts and steps from PET-MAD, 3 runs (95 atoms): 138 to 895 s each on 8 vCPUs (AMD EPYC, Intel Xeon).", "r²SCAN+rVV10 relaxations and responses to fields and strains, for 3 phases, in our DFT code (95 atoms): 4,115 s on 16 vCPUs (AMD EPYC).", "the phases relaxed again in r²SCAN, in our DFT code, with steps from PET-MAD (95 atoms): 341 s on 8 vCPUs (Intel Xeon).", "r²SCAN relaxations and responses to fields and strains, for 3 phases, in our DFT code (95 atoms): 3,418 s on 16 vCPUs (AMD EPYC).", "the phases relaxed again in PBEsol, in our DFT code, with steps from PET-MAD (95 atoms): 130 s on 8 vCPUs (AMD EPYC).", "PBEsol relaxations and responses to fields and strains, for 3 phases, in our DFT code (95 atoms): 1,318 s on 16 vCPUs (AMD EPYC).", "the phases relaxed again in LDA, in our DFT code, with steps from PET-MAD (95 atoms): 362 s on 8 vCPUs (Intel Xeon).", "LDA relaxations and responses to fields and strains, for 3 phases, in our DFT code (95 atoms): 1,327 s on 16 vCPUs (AMD EPYC).", "HSE06 single points in our DFT code, with a search for lower electronic states (95 atoms): 772 s on 16 vCPUs (AMD EPYC)."]}